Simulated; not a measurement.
{"formula": "PbBiInO6", "space_group": "P4_2nm", "property": "band gap", "method": {"name": "HSE06, without phonons or spin–orbit coupling, but for the values that name the coupling", "program": "dft", "known_error": "In our tests on 31 oxides and halides of Zn, Cd, Ga, In, Ge, Sn or Sb, HSE06's gap was nearly always narrower than the measured one, by 0.55 eV on average."}, "notes": ["The change that spin–orbit coupling makes to the gap is from HSE06 made self-consistent with it."], "caution": "The crystal's structure or ground state is in some doubt; see the notes after the results.", "structure": {"cell": {"a": 4.935, "c": 10.048}, "sites": [["Pb", "2a", 0, 0, 0], ["Bi", "2a", 0, 0, 0.3335], ["In", "2a", 0, 0, 0.6672], ["O", "4c", 0.1903, 0.1903, 0.4968], ["O", "4c", 0.1923, 0.1923, 0.1711], ["O", "4c", 0.1977, 0.1977, 0.833]], "relaxed_in": "r²SCAN", "starting_structure": "a calculated one from the Alexandria database"}, "values": {"band_gap_eV": 0.59, "gap_type": "direct", "valence_top_at": "Γ", "conduction_bottom_at": "Γ", "least_direct_gap_eV": 0.59, "band_gap_with_spin_orbit_eV": 0.64, "least_direct_gap_with_spin_orbit_eV": 0.64}, "ground_state": {"method": "r²SCAN", "program": "dft", "energy_above_hull_meV_per_atom": 15, "band_gap_eV": 0.0, "band_gap_with_spin_orbit_eV": 0.0, "magnetic_order": "none"}, "notes_on_the_results": {"notes": ["The structure was relaxed as a metal's, since r²SCAN leaves it no gap.", "The remaining notes are on the crystal's structure and ground state.", "The ground state's bands, in r²SCAN, touch or overlap only slightly, and that functional can close a real gap."]}, "run_times": {"this_property": ["HSE06 single point with band energies, 4 runs (18 atoms): from 24 s (64 k-points, bands at 3 k-points) to 90 s (75 k-points, bands at 10 k-points) on 16 vCPUs, summing to 3.2 min.", "HSE06+SOC single point with band energies, 2 runs (18 atoms, 75 k-points): 3.5 min (bands at 1 k-point) and 4.8 min (bands at 5 k-points) on 32 vCPUs (Intel Xeon).", "Together these used 5.2 vCPU-hours."]}}